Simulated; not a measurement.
{"formula": "EuGa2Se4", "space_group": "Fddd", "property": "the gap and the moments in a hybrid functional", "method": {"name": "a hybrid functional, starting from the crystal as relaxed in r²SCAN+rVV10", "program": "our DFT code", "settings": {"hybrid": "r2SCAN0"}, "run_in": "r²SCAN0", "as_run": ["Our DFT code calculated the crystal as relaxed in r²SCAN+rVV10, with no atom moved and in its magnetic order, in r²SCAN0, which has 25% exact exchange at every range, with the rest of exchange and correlation from r²SCAN."], "in_general": "Bands and any moments are made self-consistent in the hybrid from the ground state's magnetic order, with atoms held and without spin–orbit coupling. The less a crystal screens, the more exact exchange it needs. In our tests against 125 nonmagnetic solids' measured gaps, HSE06 was mostly nearer where PBE0 gave under 5 eV, which averaged 0.5 too wide. PBE0 was nearer above. Beyond 6.5 eV both fell short. Our DFT code gives the levels and the moments, and our own scripts find the band edges among them.", "caveats": ["With divalent europium a hybrid's gap can depend on the code. In HSE06, on the same structures of 18 such crystals, VASP's gap was 6 to about 75% narrower than that of our DFT code, with a median of 13%. The difference was mostly about 0.2 eV, so it matters most in narrow gaps. Our DFT code is probably nearer to HSE06's own result, since its all-electron and PAW gaps agreed within 3% in three such crystals, though no independent code has confirmed that."]}, "notes": ["Our DFT code calculated the crystal as relaxed in r²SCAN+rVV10, with no atom moved and in its magnetic order, in r²SCAN0, which has 25% exact exchange at every range, with the rest of exchange and correlation from r²SCAN."], "structure": {"origin_choice": 2, "cell": {"a": 12.751, "b": 21.216, "c": 21.424}, "sites": [["Eu", "8a", 0.125, 0.125, 0.125], ["Eu", "8b", 0.125, 0.125, 0.625], ["Eu", "16g", 0.125, 0.125, 0.373], ["Ga", "32h", 0.084, 0.3045, 0.2497], ["Ga", "32h", 0.1235, 0.2608, 0.7506], ["Se", "32h", 0.0013, 0.2501, 0.3362], ["Se", "32h", 0.0014, 0.2503, 0.6643], ["Se", "32h", -0.0005, 0.3429, 0.4988], ["Se", "32h", 0.015, 0.0823, 0.7512]], "relaxed_in": "r²SCAN+rVV10", "starting_structure": "a measured one from the Crystallography Open Database"}, "values": {"band_gap_by_r²SCAN0_in_eV": 3.11}, "notes_on_the_results": {"notes": ["Band gap (r²SCAN0): 3.11 eV, direct, at Γ. Both edges belong to the spin of the negative moments. The conduction bands are as low at a point near k = (0, 0.38, 0), to within 0.01 eV. r²SCAN+rVV10's own gap is 0.28 eV, and direct. Here k is in the reciprocal axes of the conventional cell. With divalent europium this gap depends on the code: VASP's is usually narrower than our DFT code's.", "Moments in r²SCAN0: Eu1 6.96 (6.89 before), Eu2 6.96 (6.90 before), Eu3 6.96 (6.89 before) μB, with a net moment of 0.00 μB per formula unit."]}, "run_times": {"this_calculation": ["Our DFT code, r²SCAN0 single point (56 atoms, 4 k-points, spin-polarised): 2.2 min on 32 vCPUs (Intel Xeon).", "Our DFT code, r²SCAN0 single point with band energies (56 atoms, 4 k-points, bands at 1 k-point, spin-polarised): 3.7 min on 32 vCPUs (AMD EPYC).", "Together these used 3.2 vCPU-hours."]}}